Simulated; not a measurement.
{"material": "amorphous Si₅₇B₄₃ oxynitride with 16% N", "family": "silicate glasses and oxynitrides", "design": {"base": "B", "second": "Si", "second_percent": 57, "third": null, "third_percent": 0, "fourth": null, "fourth_percent": 0, "nitrogen": 16}, "nominal_atomic_percent": {"B": 16.21, "N": 9.97, "O": 52.34, "Si": 21.49}, "method": "One cell of this glass, which learned potentials quenched from the melt and DFT then relaxed. One cell's values scatter about the glass's. Springs kept the hot anions from pairing. So fast a quench leaves more disorder than a real glass has, and the composition may really crystallise or unmix. VASP then calculated the cells in r²SCAN+rVV10 at one k-point, without spin. A cell counts as relaxed if no force is over 0.15 eV/Å. A learned potential proposes how the ions follow a strain or a field, and directions in which it slides are pinned. That can leave one cell's modulus a fifth too high. The moduli are Voigt's averages, an upper bound. Neighbours are counted within 1.32 times the cation's usual distance to its three nearest anions, and their means are over the cations. The mean bond length averages each kind of bond's median. The formation energy is from the elements' crystals and molecules, whose runs had their own cutoff and k-meshes, with no correction. The electrons' responses are plain r²SCAN's. The spectrum is of independent electrons on a finer mesh, with the empty bands raised by HSE06's shift. Tauc's line is fitted where α is 30,000 to 200,000 per cm, and no gap is given where it ends well below the cells' lowest transitions. The index is at 633 nm, from ε∞ in a finite field, with that spectrum's dispersion.", "check_against_measurements": {"summary": "Against measurements on dense films and bulk glasses of oxides and oxynitrides, this method's mean error, and its root-mean-square error in a change, were: density 1% low and 5% (45 cases); Young's modulus 18% low and 21% (29 cases); index 1% high and 3% (34 cases); dielectric constant κ 3% low and 37% (76 cases); Tauc gap 13% low and 23% (31 cases, and 1 with no value). Over amorphous materials of all sorts, they were 1% high and 2% for 50 bond lengths, and 1% high and 13% for 53 coordination numbers. No formation energy or thermal conductivity was compared.", "properties": {"density": {"bar": "met", "least_change_taken_as_resolved": "12%"}, "Young's modulus": {"bar": "missed, with an error in a change of 21% (23% among films), against a bar of 11% and 64% for predicting no change", "least_change_taken_as_resolved": "26%"}, "refractive index": {"bar": "missed, with an error in a change of 4.1% among films, against a bar of 3.5% and 19% for predicting no change", "least_change_taken_as_resolved": "7%"}, "dielectric constant κ": {"bar": "missed, with an error in a change of 37% (45% among films), against a bar of 15% and 90% for predicting no change", "least_change_taken_as_resolved": "57%"}, "Tauc gap": {"bar": "missed, with an error in a change of 23%, against a bar of 9% and 39% for predicting no change", "least_change_taken_as_resolved": "26%"}, "mean bond length": {"bar": "missed, with an error in a change of 2.7% among films, against a bar of 2% and 22% for predicting no change", "least_change_taken_as_resolved": "4%"}, "mean coordination number": {"bar": "missed, with an error in a change of 13% (15% among films), against a bar of 10% and 69% for predicting no change", "least_change_taken_as_resolved": "17%"}}}, "caution": "Some of these results are doubtful; see the notes after them.", "atoms_in_the_cell": {"B": 16, "N": 10, "O": 51, "Si": 21}, "density_g_per_cm3": 2.09, "youngs_modulus_gpa": 64.814, "mean_coordination": 3.514, "mean_bond_length_angstrom": 1.553, "formation_energy_ev_per_atom": -2.419, "bulk_modulus_gpa": 39.942, "shear_modulus_gpa": 26.357, "failures": [], "structure_from_the_learned_potential": {"cubic_cell_side_angstrom": 11.063, "positions_angstrom": {"B": [[4.531, 5.357, 8.596], [3.142, 5.773, 9.822], [6.476, 0.026, 7.908], [9.054, 10.894, 2.641], [7.392, 2.021, 4.136], [7.566, 9.09, 8.832], [7.611, 8.76, 5.072], [4.293, 5.42, 6.423], [9.24, 6.084, 7.734], [6.693, 5.702, 7.395], [1.283, 2.545, 9.311], [10.804, 10.388, 6.888], [0.855, 5.763, 10.741], [9.636, 8.652, 3.719], [5.242, 0.622, 4.278], [10.719, 8.969, 0.156]], "N": [[5.374, 10.868, 5.523], [3.685, 6.557, 8.707], [5.406, 5.201, 7.415], [2.241, 6.106, 10.918], [9.389, 8.459, 11.008], [10.145, 7.216, 8.18], [7.873, 6.188, 7.444], [5.162, 0.584, 8.138], [3.986, 4.546, 9.66], [10.815, 7.876, 3.462]], "O": [[0.278, 9.393, 1.264], [2.862, 10.728, 9.314], [1.88, 3.582, 2.32], [4.082, 3.361, 1.021], [4.053, 0.461, 3.588], [0.932, 5.313, 3.871], [8.041, 9.863, 5.709], [10.763, 9.141, 6.331], [1.872, 9.923, 3.183], [1.817, 2.915, 4.837], [4.279, 2.114, 5.895], [9.41, 5.448, 3.999], [1.993, 2.946, 10.406], [10.873, 5.932, 0.583], [4.096, 3.613, 3.72], [9.134, 4.247, 1.703], [0.268, 8.992, 9.96], [6.145, 1.532, 3.825], [3.441, 4.433, 6.142], [10.983, 6.6, 5.815], [2.862, 0.126, 6.7], [3.909, 6.664, 6.062], [6.338, 8.299, 5.241], [8.86, 9.504, 8.625], [4.324, 1.68, 10.292], [7.503, 0.751, 7.384], [2.083, 7.627, 2.092], [10.54, 3.114, 3.595], [7.249, 8.028, 9.656], [8.257, 1.335, 4.93], [4.285, 8.863, 7.034], [4.313, 9.703, 1.917], [5.075, 10.141, 10.55], [9.675, 10.01, 3.374], [6.569, 9.767, 8.249], [0.604, 5.234, 9.507], [7.802, 3.259, 3.704], [8.07, 6.342, 0.608], [4.277, 7.649, 0.46], [8.496, 8.109, 4.236], [8.483, 0.673, 1.968], [1.91, 1.865, 8.309], [0.611, 10.614, 7.909], [1.769, 7.835, 7.306], [6.658, 8.622, 1.018], [9.217, 4.504, 10.184], [9.826, 4.812, 7.691], [11.009, 2.804, 9.136], [9.999, 0.332, 6.489], [3.694, 5.652, 2.146], [3.93, 8.944, 4.392]], "Si": [[2.015, 0.269, 8.068], [10.402, 4.293, 9.1], [3.392, 3.2, 5.119], [7.815, 7.878, 0.137], [4.368, 0.211, 9.623], [3.629, 3.104, 10.563], [9.323, 5.298, 0.524], [9.904, 8.451, 9.326], [3.447, 4.059, 2.305], [4.39, 0.68, 6.625], [3.091, 6.79, 1.173], [9.184, 3.988, 3.289], [0.988, 8.706, 2.54], [0.193, 7.701, 6.94], [5.003, 9.178, 5.582], [3.493, 10.024, 3.262], [10.778, 6.305, 4.248], [8.43, 0.293, 6.131], [5.099, 9.04, 0.69], [3.361, 7.55, 7.339], [0.983, 3.692, 3.665]]}}, "structure_relaxed_by_dft": {"cubic_cell_side_angstrom": 11.094, "positions_angstrom": {"B": [[4.541, 5.363, 8.617], [3.14, 5.793, 9.839], [6.486, 0.008, 7.925], [9.092, 10.923, 2.697], [7.417, 2.013, 4.147], [7.588, 9.104, 8.84], [7.641, 8.779, 5.117], [4.331, 5.445, 6.428], [9.252, 6.126, 7.749], [6.718, 5.74, 7.42], [1.288, 2.57, 9.328], [10.833, 10.421, 6.914], [0.857, 5.792, 10.766], [9.676, 8.67, 3.755], [5.255, 0.62, 4.293], [10.743, 8.996, 0.165]], "N": [[5.376, 10.895, 5.54], [3.668, 6.553, 8.705], [5.432, 5.221, 7.443], [2.243, 6.128, 10.939], [9.405, 8.511, 11.036], [10.176, 7.25, 8.207], [7.889, 6.267, 7.447], [5.165, 0.554, 8.152], [4.004, 4.568, 9.697], [10.852, 7.891, 3.481]], "O": [[0.27, 9.407, 1.281], [2.86, 10.76, 9.338], [1.887, 3.605, 2.327], [4.086, 3.357, 1.02], [4.07, 0.443, 3.592], [0.939, 5.332, 3.895], [8.068, 9.888, 5.746], [10.801, 9.169, 6.357], [1.885, 9.928, 3.194], [1.828, 2.939, 4.853], [4.275, 2.102, 5.889], [9.444, 5.459, 4.009], [2.009, 2.972, 10.419], [10.903, 5.958, 0.582], [4.108, 3.618, 3.719], [9.165, 4.267, 1.709], [0.269, 9.015, 9.995], [6.161, 1.536, 3.844], [3.494, 4.447, 6.14], [10.989, 6.621, 5.837], [2.862, 0.13, 6.723], [3.928, 6.687, 6.078], [6.36, 8.329, 5.276], [8.882, 9.535, 8.646], [4.329, 1.683, 10.3], [7.518, 0.738, 7.414], [2.078, 7.636, 2.08], [10.581, 3.132, 3.593], [7.288, 8.044, 9.681], [8.269, 1.315, 4.95], [4.283, 8.888, 7.051], [4.322, 9.708, 1.921], [5.073, 10.17, 10.584], [9.714, 10.029, 3.41], [6.581, 9.775, 8.261], [0.604, 5.265, 9.527], [7.848, 3.246, 3.713], [8.112, 6.375, 0.617], [4.285, 7.666, 0.451], [8.536, 8.13, 4.283], [8.513, 0.677, 2.037], [1.911, 1.867, 8.334], [0.61, 10.648, 7.937], [1.772, 7.853, 7.301], [6.669, 8.649, 1.004], [9.255, 4.53, 10.213], [9.836, 4.85, 7.714], [11.047, 2.84, 9.146], [10.022, 0.331, 6.517], [3.705, 5.663, 2.136], [3.96, 8.961, 4.398]], "Si": [[2.014, 0.272, 8.092], [10.43, 4.327, 9.114], [3.408, 3.211, 5.125], [7.84, 7.905, 0.136], [4.372, 0.205, 9.644], [3.648, 3.114, 10.583], [9.357, 5.318, 0.526], [9.929, 8.487, 9.354], [3.458, 4.069, 2.302], [4.395, 0.676, 6.641], [3.094, 6.804, 1.165], [9.217, 3.998, 3.294], [0.992, 8.715, 2.55], [0.189, 7.72, 6.963], [5.016, 9.204, 5.607], [3.508, 10.036, 3.27], [10.81, 6.32, 4.268], [8.452, 0.291, 6.163], [5.105, 9.059, 0.684], [3.363, 7.569, 7.354], [0.992, 3.712, 3.676]]}}, "notes_on_the_results": {"known_limit": "Over the 6 cells of amorphous Si₅₇B₄₃ oxynitride with 16% N, 7 of the 96 B atoms have only two neighbours. The learned potential's fast quench often leaves such atoms, so boron's coordination here, and the properties that depend on it, needn't be a real glass's."}, "run_times": ["melt and quench on the learned potential PET-MAD-S 1.6 (with VASP's single points, to correct its pressure), 6 runs (98 to 101 atoms): 5,871 to 7,536 s each on 4 vCPUs (AMD EPYC).", "r²SCAN+rVV10 relaxation in VASP, 6 runs (98 to 101 atoms): 303 to 777 s each on 16 vCPUs (AMD EPYC).", "r²SCAN response to a field in VASP, 4 runs (98 to 101 atoms): 1,172 to 1,448 s each on 16 vCPUs (AMD EPYC).", "r²SCAN response to a field in VASP (again, by damped steps, as the Born charges had missed their sum rule), 2 runs (98 to 101 atoms): 1,072 to 2,133 s each on 16 vCPUs (AMD EPYC, Intel Xeon).", "r²SCAN+rVV10 force constants in VASP, 4 runs (98 to 101 atoms): 338 to 686 s each on 16 vCPUs (AMD EPYC, Intel Xeon).", "r²SCAN+rVV10 elastic constants in VASP, 6 runs (98 to 101 atoms): 614 to 1,091 s each on 16 vCPUs (AMD EPYC, Intel Xeon).", "HSE06 levels in VASP, 4 runs (98 to 101 atoms): 82 to 120 s each on 16 vCPUs (AMD EPYC, Intel Xeon).", "r²SCAN optical spectrum in VASP, 4 runs (98 to 101 atoms): 411 to 725 s each on 16 vCPUs (AMD EPYC)."]}